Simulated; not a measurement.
{"formula": "MnAu5Sb", "space_group": "P4/mmm", "property": "relaxed structure and formation energy", "method": {"name": "r²SCAN", "program": "dft", "known_error": "On magnetic metals in our tests, it missed measured formation enthalpies by 0.08 eV per atom and volumes by 2% on average. Its competing phases and elements may have used any of our builds. Put on one zero, their energies agreed within 0.13 meV per atom in nine of ten, but about one magnetic run in fifty ended in another state."}, "notes": ["A learned potential took the relaxation's first steps, and DFT finished it. No distortion of lower symmetry was looked for, except any that an order of spins or orbitals brings, so the crystal may be unstable against one.", "The values with spin–orbit coupling rest on a further run, with no atom moved and the spins started along c. All the others leave it out.", "The hull is built from a list of measured and predicted phases of these elements, in the same method. Most of those were relaxed by a learned potential and then loosely by DFT, which in a few left the potential's cell as it was.", "In our tests the cohesive energies of 22 transition metals missed by 0.4 eV per atom on average, and a compound carries its elements' errors in proportion.", "The states at the Fermi level are averaged over about 0.1 eV.", "A label such as Au1 counts that element's sites, in the structure's order.", "The formation energy is relative to antiferromagnetic δ-Mn (lower in r²SCAN than its usual form), fcc Au and rhombohedral Sb.", "Our list of phases has no other structure of this formula, so none was compared.", "r²SCAN can give a metal moments that are too large, or that the real one lacks, and can choose the wrong order."], "caution": "Some of these results are doubtful; see the notes after them.", "values": {"formation_energy_eV_per_atom": -0.071, "energy_above_hull_meV_per_atom": 84, "cohesive_energy_eV_per_atom": 3.34, "band_gap_eV": 0.0, "states_at_fermi_level_per_eV_per_atom": 0.4, "unenhanced_sommerfeld_coefficient_mJ_per_K2_per_mol_of_atoms": 0.95, "density_g_per_cm3": 14.12, "volume_Å3_per_atom": 19.51, "magnetic_order": "antiferromagnetic", "kind_of_order_is_decided_in_this_method": true, "net_moment_μB_per_formula_unit": 0.0, "formation_energy_with_spin_orbit_eV_per_atom": -0.075, "band_gap_with_spin_orbit_eV": 0.0, "states_at_fermi_level_with_spin_orbit_per_eV_per_atom": 0.42, "dimensions_of_bonding": 3, "is_polar": false, "nearest_neighbours_Å": {"Au–Au": 2.88, "Mn–Au": 2.88, "Au–Sb": 2.9}, "neighbours": {"Mn": "12 Au (8 at 2.88 and 4 at 2.89 Å) [cuboctahedron]", "Au1": "8 Au at 2.88 Å and 4 Mn at 2.89 Å [cuboctahedron]", "Au2": "2 Mn at 2.88 Å, 6 Au (2 at 2.88 and 4 at 2.89 Å) and 2 Sb at 2.90 Å", "Sb": "8 Au at 2.90 Å [distorted cube]"}, "lowest_mixture_of_other_formulas": [{"formula": "MnAu4", "space_group": "I4/m", "share_of_atoms": 0.714, "formation_energy_eV_per_atom": -0.199, "structure_is_from": "the Materials Project"}, {"formula": "AuSb2", "space_group": "Pa-3", "share_of_atoms": 0.214, "formation_energy_eV_per_atom": -0.059, "structure_is_from": "the Materials Project"}, {"formula": "Au", "share_of_atoms": 0.071}], "energy_above_that_mixture_meV_per_atom": 84}, "structure": {"cell": {"a": 4.092, "c": 8.156}, "sites": [["Mn", "1a", 0, 0, 0], ["Au", "1c", 0.5, 0.5, 0], ["Au", "4i", 0, 0.5, 0.2485], ["Sb", "1d", 0.5, 0.5, 0.5]], "relaxed_in": "r²SCAN", "before_relaxation": {"source": "a calculated one from the Alexandria database", "space_group": "P4/mmm", "cell": {"a": 4.137, "c": 8.179}, "sites": [["Mn", "1a", 0, 0, 0], ["Au", "1c", 0.5, 0.5, 0], ["Au", "4i", 0, 0.5, 0.2483], ["Sb", "1d", 0.5, 0.5, 0.5]]}}, "notes_on_the_results": {"notes": ["In its magnetic order, a distortion strains the crystal by up to 0.2%, which is averaged out in the structure that is given."]}, "run_times": {"relaxation_and_ground_state": ["The learned potential PET-OMat, first guess at the structure, which DFT may not use (7 atoms): 11 s on 4 vCPUs (AMD EPYC).", "r²SCAN single point, 10 runs (spin-polarised): from 10 s (7 atoms, 64 k-points) to 36 s (14 atoms, 192 k-points, light settings) on 4 vCPUs (AMD EPYC), summing to 3.6 min.", "r²SCAN single point, 4 runs (14 atoms, spin-polarised): from 13 s (192 k-points, light settings) to 33 s (360 k-points) on 16 vCPUs (AMD EPYC), summing to 79 s.", "r²SCAN relaxation, 4 runs (spin-polarised): from 11 s (7 atoms, 294 k-points, 4 steps) to 75 s (14 atoms, 360 k-points, 6 steps) on 16 vCPUs (AMD EPYC), summing to 2.0 min.", "r²SCAN single point (14 atoms, 350 k-points, spin-polarised): 2.0 min on 16 vCPUs (AMD EPYC).", "r²SCAN relaxation (14 atoms, 350 k-points, spin-polarised, 6 steps): 5.5 min on 32 vCPUs (AMD EPYC).", "r²SCAN single point with band energies (14 atoms, 360 k-points, bands at 174 k-points, spin-polarised): 60 s on 16 vCPUs (AMD EPYC).", "r²SCAN single point with density of states (14 atoms, 72 k-points, 576-point k-mesh for the density of states, spin-polarised): 30 s on 16 vCPUs (AMD EPYC).", "r²SCAN+SOC single point with density of states (14 atoms, 72 k-points, 576-point k-mesh for the density of states): 77 s on 16 vCPUs (AMD EPYC).", "Together these used 5.4 vCPU-hours."]}}